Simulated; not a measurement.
{"formula": "SrPd2P2", "space_group": "I4/mmm", "property": "surface energy and work function", "of": {"face": "(1 1 2)", "termination": "P, with SrPd2 at 0.58 Å beneath it as cut"}, "method": {"name": "r²SCAN on a slab", "program": "dft", "known_error": "In our r²SCAN tests, work functions were 0.2 eV too low on average and up to 0.7 (37 faces of 16 crystals), and five elements' mean surface energies within 21% of measurement; compounds' are untested."}, "notes": ["The surface stress is rough: in our test on one face of a metal, it went from 0.8 to 1.9 N/m with the mesh and the thickness.", "The cut breaks 11.6 Pd–P (2.51 Å), 11.6 Sr–P (3.20 Å), 11.6 Sr–Pd (3.24 Å) and 5.8 Pd–Pd (3.00 Å) bonds per nm², for the two new faces together.", "The slab is bare and stoichiometric. A learned potential (PET-OMat) chose its cut and starting positions, from which r²SCAN relaxed it. A reconstruction may have been missed, and no other thickness was tried."], "caution": "The crystal's structure or ground state is in some doubt; see the notes after the results.", "structure": {"cell": {"a": 4.25, "c": 9.768}, "sites": [["Sr", "2a", 0, 0, 0], ["Pd", "4d", 0, 0.5, 0.25], ["P", "4e", 0, 0, 0.3862]], "relaxed_in": "r²SCAN", "starting_structure": "a measured one from the Crystallography Open Database", "slab": {"atoms": 30, "thickness_A": 15.4, "surface_cell": {"a": 5.73, "b": 6.01, "gamma": 90.0}}}, "values": {"surface_energy_J_per_m2": 0.74, "work_function_eV": 3.6, "tensile_surface_stress_averaged_over_directions_N_per_m": 0.5, "outer_atoms_move_out_from_slab_middle_A": {"P": -0.04}}, "ground_state": {"method": "r²SCAN", "program": "dft", "energy_above_hull_meV_per_atom": 6, "magnetic_order": "none"}, "notes_on_the_results": {"notes": ["The remaining notes are on the crystal's structure and ground state.", "Learned potentials relaxed some other structures of this formula and put them higher, and DFT didn't calculate them, so one may still be lower."]}, "run_times": {"this_property": ["The learned potential PET-OMat, first guess at the structure, which DFT may not use (5 atoms): 8 s on 4 vCPUs (AMD EPYC).", "The learned potential PET-OMat, screening and relaxations of candidate slabs, 3 runs (at most 112 atoms): from 25 s (1 face) to 3.5 min (12 faces) on 16 vCPUs, summing to 4.4 min.", "r²SCAN relaxation in a fixed cell, 4 runs (cell with vacuum): from 23 s (20 atoms, 81 k-points, 5 steps) to 92 s (40 atoms, 35 k-points, 9 steps) on 16 vCPUs (AMD EPYC), summing to 3.3 min.", "r²SCAN single point, 6 runs: from 18 s (10 atoms, 1,134 k-points) to 79 s (40 atoms, 70 k-points, cell with vacuum) on 16 vCPUs (AMD EPYC), summing to 4.3 min.", "r²SCAN single point, 2 runs (5 atoms): 40 s (2,873 k-points) and 59 s (2,340 k-points) on 4 vCPUs (AMD EPYC).", "Together these used 3.3 vCPU-hours.", "These runs were for 4 cuts of its faces together."]}}